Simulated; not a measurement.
{"formula": "Ba2RhCu3Sb4", "space_group": "P-4m2", "property": "plasma frequency and Fermi velocity", "method": {"name": "r²SCAN", "program": "The DFT code and BoltzTraP2 26.3.1", "known_error": "In our tests on 28 metals, its plasma frequencies missed the measured ones by 13% in the median and were mostly too high, most of all in the magnets Fe and FeSn, at 1.7 and 2.6 times the measured."}, "notes": ["BoltzTraP2 interpolated the bands from 1470 irreducible k-points. The sums over the Fermi surface are at 300 K, without spin–orbit coupling. The plasma frequency is Drude's, unscreened. All electrons are taken to have one mean free path λ, which isn't calculated. Correlations that make electrons heavier are left out."], "values": {"plasma_frequency_eV": 3.41, "rms_fermi_velocity_1e5_m_per_s": 5.33, "resistivity_times_mean_free_path_1e-16_ohm_m2": 25.2, "lowest_plasma_frequency_eV": 1.67, "highest_plasma_frequency_eV": 4.01, "resistivity_times_mean_free_path_along_best_axis_1e-16_ohm_m2": 18.7, "resistivity_times_mean_free_path_along_worst_axis_1e-16_ohm_m2": 80.9}, "structure": {"cell": {"a": 4.727, "c": 10.568}, "sites": [["Ba", "2g", 0, 0.5, 0.2429], ["Rh", "1a", 0, 0, 0], ["Cu", "1b", 0.5, 0.5, 0], ["Cu", "2g", 0, 0.5, 0.6252], ["Sb", "1c", 0.5, 0.5, 0.5], ["Sb", "1d", 0, 0, 0.5], ["Sb", "2g", 0, 0.5, 0.8804]], "relaxed_in": "r²SCAN", "starting_structure": "a calculated one from the Alexandria database"}, "ground_state": {"method": "r²SCAN", "program": "dft", "energy_above_hull_meV_per_atom": 93, "magnetic_order": "none"}, "notes_on_the_results": {"notes": ["The plasma frequency is 4.01 eV in the ab plane and 1.67 along c, with a root mean square of 3.41. On their own k-mesh, these sums have 0.37 states per eV and atom at the Fermi level.", "The resistivity times λ is 18.7 × 10⁻¹⁶ Ω m² in the ab plane and 80.9 along c, with a harmonic mean of 25.2."]}, "run_times": {"this_property": ["r²SCAN single point with band energies (10 atoms, 196 k-points, bands at 40 k-points): 23 s on 4 vCPUs (AMD EPYC).", "r²SCAN single point with band energies, 9 runs (10 atoms, 196 k-points): from 18 s (bands at 105 k-points) to 44 s (bands at 735 k-points) on 16 vCPUs (AMD EPYC), summing to 5.2 min.", "BoltzTraP2, band interpolation and Boltzmann transport, 5 runs (10 atoms, 6 bands): from 3 s (40 irreducible k-points) to 15 s (1,470 irreducible k-points) on 4 vCPUs (Intel Xeon), summing to 35 s.", "Together these used 87 vCPU-minutes."]}}